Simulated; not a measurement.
{"formula": "Au6GaSi", "space_group": "P-1", "property": "Mössbauer parameters", "of": {"nucleus": "197Au"}, "method": {"name": "r²SCAN", "program": "dft", "known_error": "Those of linear gold(I) were 11 to 38% too small, and those of square-planar gold(III) up to 1.9 mm/s off, most of all where the measured one is near zero."}, "notes": ["Spin–orbit coupling is left out, which can move the gradients at and beside Au. In our tests it moved some heavy elements' by next to nothing, and Bi's in Bi₂Se₃ by over half."], "values": {"sites": {"Au1": {"isomer_shift_mm_per_s": null, "quadrupole_splitting_mm_per_s": -0.43, "Vzz_1e21_V_per_m2": -3.93, "asymmetry": 0.44, "Vzz_axis": "at 73° to its shortest bond (to Si)"}, "Au2": {"isomer_shift_mm_per_s": null, "quadrupole_splitting_mm_per_s": -1.85, "Vzz_1e21_V_per_m2": -16.2, "asymmetry": 0.71, "Vzz_axis": "towards a neighbouring Au"}, "Au3": {"isomer_shift_mm_per_s": null, "quadrupole_splitting_mm_per_s": -0.57, "Vzz_1e21_V_per_m2": -4.98, "asymmetry": 0.74, "Vzz_axis": "towards a neighbouring Si"}}}, "structure": {"cell": {"a": 5.382, "b": 5.732, "c": 5.868, "alpha": 60.86, "beta": 71.24, "gamma": 70.47}, "sites": [["Au", "2i", 0.0091, 0.7437, 0.5001], ["Au", "2i", 0.2622, 0.5312, 0.9408], ["Au", "2i", 0.4899, 0.0161, 0.7424], ["Ga", "1a", 0, 0, 0], ["Si", "1h", 0.5, 0.5, 0.5]], "relaxed_in": "r²SCAN", "starting_structure": "a calculated one from the Alexandria database"}, "ground_state": {"method": "r²SCAN", "program": "dft", "energy_above_hull_meV_per_atom": 102, "magnetic_order": "none"}, "notes_on_the_results": {"notes": ["The parameters are for atoms at rest. Velocities are for the γ ray of 77.3 keV. The splitting has the sign of eQVzz, for the ground level's tabulated quadrupole moment Q of +547 mb (Stone, IAEA, INDC(NDS)-0833, 2021). A site's number counts its element's sites in the structure's order.", "At Au1 the isomer shift comes out as +1.72 mm/s.", "At Au2 the isomer shift comes out as +2.29 mm/s.", "At Au3 the isomer shift comes out as +1.90 mm/s.", "By Löwdin's projections in the DFT code, Au1's d orbitals hold 9.67 electrons, and dxy + dx²−y² − (dxz + dyz)/2 − dz² is 0.00, with z along the axis of Vzz; Au2's d orbitals hold 9.67 electrons, and dxy + dx²−y² − (dxz + dyz)/2 − dz² is −0.02, with z along the axis of Vzz; Au3's d orbitals hold 9.67 electrons, and dxy + dx²−y² − (dxz + dyz)/2 − dz² is +0.07, with z along the axis of Vzz. These counts move charge from anions to cations, so they compare only between sites with like neighbours, and to about 0.03 electron. A positive imbalance makes Vzz more positive, but uneven p orbitals, which aren't counted, often outweigh it.", "The isomer shift is against a source in Pt, from the density at the nucleus by a straight line that is fitted to the measured shifts of 12 sites. It misses those by nearly a fifth of their range, so the shift isn't given as a value."]}, "run_times": {"this_property": ["r²SCAN single point with electric field gradients (8 atoms, 2,730 k-points): 2.8 min on 16 vCPUs (Intel Xeon).", "r²SCAN single point with electric field gradients on a coarser k-mesh as a check (8 atoms, 1,320 k-points): 53 s on 16 vCPUs (Intel Xeon).", "r²SCAN single point (8 atoms, 648 k-points): 58 s on 16 vCPUs (Intel Xeon).", "Together these used 75 vCPU-minutes."]}}